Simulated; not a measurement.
{"formula": "SrCa3Pt8", "space_group": "R3m", "property": "Bader charges", "method": {"name": "r²SCAN, with Bader's analysis of the density", "program": "our DFT code", "known_error": "In our tests on over 100 crystals, our DFT code's and VASP's mean charges of an element differed by 0.01 e in the median, and by about 0.3 e at most, in perchlorates, where our DFT code's match a calculation with all the electrons."}, "notes": ["A Bader charge is not an oxidation state: in a salt it's usually smaller, and in an alloy it also counts how the atoms share the space.", "Our own script averages the atoms' charges, and gives any maximum of the density on a bond between two like atoms of a non-metal or metalloid to those atoms.", "Electrons between the atoms, as in an electride, count as an atom's unless the density has a maximum there.", "The values leave out spin–orbit coupling."], "structure": {"cell": {"a": 5.441, "c": 26.665}, "sites": [["Sr", "3a", 0, 0, 0], ["Ca", "3a", 0, 0, 0.1258], ["Ca", "3a", 0, 0, 0.4996], ["Ca", "3a", 0, 0, 0.6238], ["Pt", "3a", 0, 0, 0.3122], ["Pt", "3a", 0, 0, 0.8125], ["Pt", "9b", 0.1661, 0.8339, 0.3969], ["Pt", "9b", 0.1675, 0.8325, 0.8946]], "relaxed_in": "r²SCAN", "starting_structure": "a calculated one from the Alexandria database"}, "values": {"mean_charges_e": {"Sr": 1.37, "Ca": 1.42, "Pt": -0.7}, "mean_basin_volumes_Å3": {"Sr": 16.4, "Ca": 12.9, "Pt": 21.6}}, "ground_state": {"method": "r²SCAN", "program": "our DFT code", "energy_above_hull_meV_per_atom": 4, "magnetic_order": "none"}, "run_times": {"this_property": ["Our DFT code, r²SCAN single point with Bader charges (12 atoms, 500 k-points): 55 s on 4 vCPUs (AMD EPYC)."]}}